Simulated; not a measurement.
{"material": "amorphous SiO₂/largely crystalline HfO₂ with an oxide layer of 75% P and 25% Li", "family": "dipole layers between amorphous silica and largely crystalline hafnia", "design": {"dopant": "Li", "codopant": "P", "share": 75}, "added_cations_1e14_per_cm2": {"Li": 1.81, "P": 5.44}, "method": "Learned potentials made this structure. NEP89 quenched the two films, and PET-MAD relaxed them, and then, with every mass set to 25 u, melted the middle of the stack at 5000 K, held it at 3200 K for 4.5 ps, cooled it to 1400 K in 9 ps and then to 100 K, and relaxed it. r²SCAN at 500 eV (PAW, Γ point, dipole correction) then relaxed it for up to 12 steps, towards 0.12 eV/Å. Atoms tagged 0 stayed where the potentials put them, and those tagged 2 moved as one body. The undoped stacks' and crystalline oxides' values were calculated beforehand in the DFT code, with the same PAW files. A threshold shift is the vacuum step of a blank, which is the same stack with a layer of HfO₂, less this stack's. In trials with P alone, no chain of bonds joined the silica to the hafnia in 3 of 16 cells. The shift of such a cell is that of two separate faces with the oxide between them, and not of a bonded gate stack.", "check_against_measurements": "This method missed its check: for six elements, differences between mean shifts were 0.32 V off, where 0.25 was allowed and predicting no change gives 0.44. That supports a large change's direction, and not its size. The other quantities are unchecked. No measured shift was compared for Li. No measured shift was compared for P.", "limits": "There is no silicon channel, gate metal or fixed charge, and the layer was put at the interface by hand. The potentials have no explicit long-range electrostatics. PET-MAD's energies favour large dipoles more than r²SCAN's do, so it probably exaggerates differences between layers. The slab's free faces can set its gap. The melt's height is fixed by an assumed volume for each oxide, which the added thickness mostly repeats.", "note": "This is one small glass. Its step scatters from glass to glass by 0.6 to 1.2 V, depending on the layer, so only the mean of many is a prediction. A state's shares are as the DFT code divides it among the atoms, and another division would give other shares.", "zero_of_the_shifts": "The blank only adds HfO₂ to HfO₂, which should shift nothing, yet its vacuum step lies 0.26 ± 0.05 V from that of the stack with no layer, for an unknown cause. So the zero of these shifts is unsure by about that much, and those from the blank were mostly more negative than the measured ones.", "threshold_shift_of_all_cells_V": {"mean": -0.681, "standard_error": 0.123, "cells": 127, "mean_from_the_stack_with_no_layer": -0.417}, "r2SCAN": {"vacuum_step_hafnia_less_silica_eV": -2.936, "slab_gap_eV": 2.378, "highest_filled_state_shares": {"Si": 0.04, "O": 0.93, "Hf": 0.0, "Li": 0.03, "P": 0.0}, "lowest_empty_state_shares": {"Si": 0.0, "O": 0.39, "Hf": 0.61, "Li": 0.0, "P": 0.0}, "threshold_shift_V": 0.794, "largest_force_left_eV_per_angstrom": 0.118, "dopants": {"Li": {"effective_coordination_number": 2.49, "oxygen_bond_angstrom": 1.837, "share_of_its_oxygens_on_Si": 0.33, "share_of_its_oxygens_on_Hf": 0.33}, "P": {"effective_coordination_number": 3.88, "oxygen_bond_angstrom": 1.532, "share_of_its_oxygens_on_Si": 0.23, "share_of_its_oxygens_on_Hf": 0.55}}, "Si_O_Si_bridges": 44, "oxygens_on_one_Si": 8, "O_O_bonds": 0}, "structure_from_the_learned_potentials": {"cell_angstrom": [10.5, 10.5, 30.0], "elements": "Si Si O O O Si O Si Si O O Si O O Si O O O O O O Si O O Si Si Si Si O O O Si O O O O Si O Si O O O O O Si O O O Si O O Si O Si O O Si O O O Si O Si O O O O O Si O Si O Hf O Hf O O O O O O O O O Hf Hf Hf Hf O O O O O O O Hf Hf Hf O O O O O Hf Hf O O O O Hf O Hf O O O Hf O Hf Hf O Hf O O Hf O O O O Hf Hf Hf O Hf O O O O O Hf O Hf O O O O Li P O O O P O O O P O O P P Li O O O O O P O O", "tags": "110100111011100001001011010000100110001000000011011111000101111100111011111111111121212121222112112221222221222212122122121212212121112121111222111111111111111111111111", "positions_angstrom": [[9.617, 6.24, 11.876], [5.741, 7.54, 9.666], [6.332, 1.3, 5.338], [3.45, 4.816, 12.017], [5.314, 8.679, 8.546], [4.929, 1.329, 6.192], [4.34, 2.518, 11.078], [7.636, 3.958, 10.691], [3.215, 9.874, 13.647], [9.841, 3.925, 7.065], [5.279, 3.487, 13.441], [6.007, 8.832, 14.769], [0.714, 5.915, 12.022], [1.359, 10.039, 5.585], [8.41, 9.022, 7.532], [3.289, 8.158, 5.765], [5.456, 6.79, 6.561], [8.74, 4.965, 11.38], [3.045, 9.826, 7.778], [9.927, 9.384, 7.103], [4.477, 6.648, 10.139], [8.284, 3.799, 7.527], [6.112, 4.39, 11.059], [1.251, 3.449, 11.573], [10.483, 0.13, 6.23], [8.148, 6.699, 14.591], [7.74, 1.018, 6.112], [6.879, 6.454, 7.256], [4.402, 2.863, 6.272], [0.426, 1.409, 7.1], [2.137, 1.241, 10.43], [3.821, 6.833, 6.544], [3.861, 0.31, 5.502], [9.3, 9.844, 14.772], [7.803, 2.407, 11.231], [8.003, 7.577, 6.927], [0.567, 2.962, 7.491], [3.082, 6.84, 8.022], [0.901, 2.263, 10.54], [7.867, 2.301, 7.099], [8.279, 9.181, 9.124], [9.19, 0.723, 5.359], [6.716, 6.516, 8.875], [3.444, 5.372, 5.918], [4.472, 10.071, 8.551], [1.948, 3.514, 6.917], [7.721, 1.024, 15.854], [4.361, 0.019, 10.077], [2.856, 9.693, 6.147], [10.389, 1.907, 16.443], [10.188, 1.41, 11.202], [3.439, 5.813, 9.192], [6.618, 8.179, 10.875], [8.707, 1.192, 11.764], [8.104, 3.951, 9.119], [0.556, 2.949, 9.109], [3.469, 4.04, 6.867], [2.034, 8.932, 13.362], [7.447, 10.14, 6.894], [6.756, 7.461, 14.29], [4.818, 3.807, 11.991], [3.682, 0.42, 12.512], [1.915, 4.92, 11.473], [9.152, 6.64, 13.374], [3.98, 4.497, 8.372], [5.157, 0.792, 7.725], [2.083, 5.432, 9.943], [8.279, 10.152, 11.491], [3.629, 1.084, 11.056], [7.414, 4.981, 6.831], [8.144, 8.751, 10.67], [9.24, 7.596, 11.023], [7.38, 6.736, 20.503], [9.548, 0.146, 20.611], [7.821, 1.457, 20.508], [2.209, 2.739, 20.991], [7.581, 7.818, 18.83], [7.796, 2.555, 18.792], [9.298, 7.713, 20.885], [0.712, 8.789, 15.978], [5.915, 8.03, 21.147], [9.531, 2.677, 20.85], [2.426, 9.613, 24.653], [7.528, 0.107, 19.016], [2.424, 2.928, 23.128], [2.335, 4.198, 19.379], [5.923, 8.177, 23.133], [9.023, 9.195, 19.207], [4.174, 6.774, 22.647], [8.106, 4.968, 20.244], [9.425, 9.609, 24.658], [7.674, 9.296, 22.841], [2.423, 1.552, 24.6], [0.347, 5.224, 19.524], [5.587, 6.16, 19.481], [4.176, 0.263, 24.225], [2.384, 9.243, 18.803], [9.279, 3.995, 19.133], [2.424, 6.803, 24.603], [0.674, 9.296, 22.838], [0.677, 6.775, 22.646], [4.066, 3.354, 19.326], [0.674, 4.046, 22.835], [5.924, 2.929, 23.128], [7.675, 0.262, 24.226], [2.422, 4.361, 24.654], [7.673, 6.776, 22.647], [0.859, 0.385, 18.32], [4.173, 1.525, 22.644], [7.675, 5.512, 24.226], [0.677, 1.524, 22.642], [9.424, 2.928, 23.127], [2.564, 0.302, 20.197], [5.926, 4.357, 24.657], [4.08, 6.806, 16.775], [4.174, 5.512, 24.228], [7.676, 1.524, 22.643], [5.679, 7.511, 17.765], [0.675, 5.512, 24.225], [9.425, 6.799, 24.6], [0.78, 1.272, 20.519], [4.175, 4.047, 22.84], [2.406, 8.185, 20.929], [9.424, 8.178, 23.132], [5.152, 0.959, 18.834], [4.178, 9.299, 22.836], [9.424, 1.548, 24.596], [2.641, 5.705, 20.592], [2.426, 8.179, 23.131], [4.22, 1.742, 20.361], [0.675, 0.263, 24.224], [6.609, 5.9, 16.973], [4.187, 7.091, 20.542], [3.263, 10.057, 17.157], [5.924, 9.606, 24.662], [2.88, 0.521, 14.896], [9.425, 4.359, 24.655], [4.286, 8.454, 19.021], [6.581, 1.434, 17.579], [6.039, 2.341, 21.059], [0.796, 6.951, 20.445], [5.926, 1.547, 24.595], [7.675, 4.047, 22.838], [5.922, 6.798, 24.603], [8.592, 1.286, 13.452], [1.507, 7.691, 14.531], [0.894, 1.674, 17.465], [9.146, 9.498, 17.229], [6.645, 3.414, 16.504], [2.666, 4.875, 17.547], [8.111, 0.353, 14.572], [8.971, 7.542, 15.751], [0.474, 8.593, 19.269], [2.103, 7.183, 18.207], [7.432, 4.722, 16.506], [4.786, 1.424, 16.252], [6.916, 10.039, 14.05], [9.754, 8.885, 15.99], [2.621, 6.32, 16.981], [5.304, 3.023, 15.081], [0.775, 2.709, 18.715], [7.878, 5.144, 15.057], [2.406, 1.884, 16.957], [8.735, 4.626, 17.309], [4.548, 9.065, 14.2], [3.403, 0.79, 16.293], [6.109, 8.931, 16.379], [1.817, 6.356, 15.747]]}, "structure_after_r2SCAN": {"cell_angstrom": [10.5, 10.5, 30.0], "elements": "Si Si O O O Si O Si Si O O Si O O Si O O O O O O Si O O Si Si Si Si O O O Si O O O O Si O Si O O O O O Si O O O Si O O Si O Si O O Si O O O Si O Si O O O O O Si O Si O Hf O Hf O O O O O O O O O Hf Hf Hf Hf O O O O O O O Hf Hf Hf O O O O O Hf Hf O O O O Hf O Hf O O O Hf O Hf Hf O Hf O O Hf O O O O Hf Hf Hf O Hf O O O O O Hf O Hf O O O O Li P O O O P O O O P O O P P Li O O O O O P O O", "tags": "110100111011100001001011010000100110001000000011011111000101111100111011111111111121212121222112112221222221222212122122121212212121112121111222111111111111111111111111", "positions_angstrom": [[9.587, 6.242, 11.858], [5.734, 7.537, 9.66], [6.332, 1.3, 5.338], [3.427, 4.835, 12.04], [5.314, 8.679, 8.546], [4.929, 1.329, 6.192], [4.312, 2.56, 11.06], [7.612, 3.964, 10.676], [3.182, 9.93, 13.606], [9.841, 3.925, 7.065], [5.268, 3.504, 13.436], [5.911, 8.806, 14.742], [0.69, 5.944, 12.034], [1.359, 10.039, 5.585], [8.41, 9.022, 7.532], [3.289, 8.158, 5.765], [5.456, 6.79, 6.561], [8.727, 4.959, 11.373], [3.045, 9.826, 7.778], [9.927, 9.384, 7.103], [4.473, 6.645, 10.142], [8.284, 3.799, 7.527], [6.097, 4.414, 11.056], [1.221, 3.479, 11.576], [10.483, 0.13, 6.23], [8.04, 6.684, 14.536], [7.74, 1.018, 6.112], [6.879, 6.454, 7.256], [4.402, 2.863, 6.272], [0.426, 1.409, 7.1], [2.111, 1.25, 10.493], [3.821, 6.833, 6.544], [3.861, 0.31, 5.502], [9.162, 9.815, 14.725], [7.751, 2.409, 11.218], [8.003, 7.577, 6.927], [0.567, 2.962, 7.491], [3.082, 6.84, 8.022], [0.878, 2.281, 10.554], [7.867, 2.301, 7.099], [8.279, 9.181, 9.124], [9.19, 0.723, 5.359], [6.716, 6.516, 8.875], [3.444, 5.372, 5.918], [4.472, 10.071, 8.551], [1.948, 3.514, 6.917], [7.628, 1.0, 15.851], [4.342, 0.041, 10.074], [2.856, 9.693, 6.147], [10.247, 1.888, 16.537], [10.149, 1.454, 11.23], [3.438, 5.814, 9.19], [6.608, 8.18, 10.875], [8.663, 1.204, 11.756], [8.104, 3.951, 9.119], [0.556, 2.949, 9.109], [3.469, 4.04, 6.867], [1.972, 9.066, 13.23], [7.447, 10.14, 6.894], [6.638, 7.428, 14.239], [4.802, 3.832, 11.987], [3.753, 0.484, 12.533], [1.899, 4.941, 11.478], [9.08, 6.622, 13.357], [3.98, 4.497, 8.372], [5.157, 0.792, 7.725], [2.08, 5.444, 9.952], [8.256, 10.159, 11.493], [3.627, 1.112, 11.056], [7.414, 4.981, 6.831], [8.127, 8.759, 10.662], [9.223, 7.607, 11.029], [7.424, 6.868, 20.549], [9.591, 0.228, 20.62], [7.817, 1.539, 20.513], [2.218, 2.854, 21.015], [7.612, 7.976, 18.897], [7.721, 2.703, 18.87], [9.329, 7.838, 20.958], [0.616, 8.602, 15.678], [5.923, 8.144, 21.189], [9.5, 2.761, 20.885], [2.432, 9.694, 24.692], [7.684, 0.25, 18.923], [2.43, 3.01, 23.167], [2.318, 4.262, 19.27], [5.929, 8.259, 23.172], [9.12, 9.299, 19.162], [4.18, 6.855, 22.686], [8.188, 5.128, 20.238], [9.432, 9.69, 24.697], [7.68, 9.377, 22.88], [2.429, 1.634, 24.639], [0.36, 5.284, 19.563], [5.664, 6.216, 19.578], [4.182, 0.344, 24.264], [2.411, 9.232, 18.777], [9.287, 4.054, 19.157], [2.43, 6.884, 24.642], [0.68, 9.377, 22.877], [0.683, 6.856, 22.686], [4.013, 3.339, 19.196], [0.68, 4.127, 22.874], [5.93, 3.011, 23.167], [7.681, 0.343, 24.265], [2.428, 4.442, 24.693], [7.679, 6.857, 22.686], [0.822, 0.38, 18.36], [4.179, 1.606, 22.683], [7.681, 5.594, 24.266], [0.683, 1.605, 22.681], [9.431, 3.01, 23.166], [2.581, 0.386, 20.21], [5.932, 4.438, 24.696], [4.274, 6.654, 16.802], [4.18, 5.594, 24.268], [7.682, 1.606, 22.682], [5.757, 7.518, 17.784], [0.681, 5.593, 24.264], [9.431, 6.881, 24.64], [0.824, 1.344, 20.56], [4.181, 4.128, 22.879], [2.415, 8.224, 20.974], [9.431, 8.26, 23.171], [5.269, 0.972, 18.951], [4.184, 9.38, 22.875], [9.43, 1.63, 24.635], [2.68, 5.794, 20.449], [2.432, 8.26, 23.17], [4.234, 1.821, 20.363], [0.681, 0.344, 24.263], [6.812, 5.93, 17.132], [4.229, 7.146, 20.576], [3.274, 10.153, 17.201], [5.93, 9.688, 24.701], [2.876, 0.555, 14.906], [9.431, 4.44, 24.694], [4.29, 8.427, 19.008], [6.588, 1.54, 17.588], [6.032, 2.457, 21.104], [0.782, 6.982, 20.54], [5.932, 1.628, 24.634], [7.681, 4.128, 22.877], [5.928, 6.879, 24.642], [8.484, 1.294, 13.453], [1.498, 7.653, 14.232], [0.814, 1.668, 17.496], [9.262, 9.442, 17.179], [6.639, 3.47, 16.549], [2.509, 5.046, 17.481], [7.994, 0.345, 14.547], [8.793, 7.533, 15.73], [0.526, 8.512, 19.265], [2.159, 7.469, 17.752], [7.504, 4.731, 16.532], [4.72, 1.552, 16.329], [6.786, 10.045, 14.034], [9.69, 8.814, 15.871], [2.741, 6.414, 16.759], [5.242, 3.145, 15.105], [0.755, 2.726, 18.739], [7.808, 5.138, 15.054], [2.294, 1.907, 16.932], [8.846, 4.536, 17.246], [4.436, 9.043, 14.227], [3.364, 0.864, 16.3], [6.073, 8.9, 16.352], [2.199, 6.393, 15.394]]}, "run_times": ["melt and quench of 2 cells with the learned potential PET-MAD, 64 runs (168 atoms): 2,181 to 4,657 s each on 4 vCPUs (AMD EPYC, Intel Xeon).", "r²SCAN relaxation, 128 runs (168 atoms): 106 to 568 s each on 16 vCPUs (AMD EPYC, Intel Xeon).", "HSE06 single point, 4 runs (168 atoms): 390 to 736 s each on 16 vCPUs (AMD EPYC, Intel Xeon)."]}